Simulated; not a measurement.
{"formula": "Mg2ZnF6", "space_group": "Pnnm", "property": "orbital make-up of the electronic states", "method": {"name": "r²SCAN, with Löwdin's projections of the states", "program": "our DFT code", "known_error": "In our tests on 61 crystals, our DFT code and VASP agreed within 0.05 eV on a centre and 1 point on a share nine times in ten, but another choice of orbitals often changes a share by 10 to 60% of itself, and typically moves a centre by 0.1 eV, or by 0.3 for an early metal's d and 0.7 for a metal's p."}, "notes": ["Our DFT code projects the states on free atoms' orbitals, made orthogonal by Löwdin's method, and our own script averages over energy, so counts and shares are approximate.", "A shell's centre is the mean energy of the middle 80% of its filled states, over all its element's atoms, and its marks are the means around their 10% and 90% points. Its count includes its share of the bonds, so a formally empty shell has one too.", "What a shell has below the lowest energy that is counted, as in the 2s bands of N, O and F, is left out, so its count can be short.", "In our tests against measurement (in arXiv:1505.05245 and arXiv:2007.11150), r²SCAN put the d states of Zn and Cd 1.6 to 3.2 eV too high.", "Energies are from the valence-band top, and states are counted down to −12 eV, or −17 for Zn 3d. A shell may have gaps between its marks, so its centre is a mean and needn't be a level. Weight in a distant band can pull a mark far out, and the centre too.", "The shares of the highest filled and the lowest empty state are means over any states that are degenerate with them. Those within 0.3 eV can differ, since a flatter band nearby can outweigh that state.", "The remaining notes are on the crystal's structure and ground state.", "The gap of a halide in r²SCAN is typically 25 to 35% too narrow, by our tests."], "caution": "Some of these results are doubtful; see the notes after them.", "structure": {"cell": {"a": 4.604, "b": 5.205, "c": 8.642}, "sites": [["Mg", "4e", 0, 0, 0.1838], ["Zn", "2c", 0, 0.5, 0], ["F", "4g", 0.2016, 0.1639, 0], ["F", "8h", 0.2352, 0.6731, 0.1721]], "relaxed_in": "r²SCAN", "starting_structure": "a calculated one from the Alexandria database"}, "values": {"filled_shells": {"Zn 3d": {"electrons_per_atom": 10.0, "centre_eV": -2.64, "lower_mark_eV": -4.2, "upper_mark_eV": -0.4}, "F 2p": {"electrons_per_atom": 5.8, "centre_eV": -2.41, "lower_mark_eV": -4.2, "upper_mark_eV": -0.9}}, "shares_within_0.3_eV_of_the_valence_band_top_percent": {"F 2p": 60, "Zn 3d": 39, "the rest": 1}, "shares_within_0.3_eV_of_the_conduction_band_bottom_percent": {"F 2p": 5, "the rest": 95}, "shares_of_the_highest_filled_state_percent": {"F 2p": 61, "Zn 3d": 38, "the rest": 1}, "shares_of_the_lowest_empty_state_percent": {"F 2p": 4, "the rest": 96}}, "ground_state": {"method": "r²SCAN", "program": "our DFT code", "energy_above_hull_meV_per_atom": 45, "magnetic_order": "none"}, "notes_on_the_results": {"notes": ["The rest of the states lies in shells that aren't named, such as most elements' outer s, or in no orbital, as between the atoms. At the conduction-band bottom it is so large that the named shells are a poor description. Most metals' empty p shells aren't projected on, so their neighbours' counts and shares take in part of that weight."]}, "run_times": {"this_property": ["Our DFT code, r²SCAN single point with density of states (18 atoms, 90 k-points, 924-point k-mesh for the density of states): 20 s on 16 vCPUs (AMD EPYC)."]}}